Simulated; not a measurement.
{"formula": "RhSi2", "space_group": "Cmce", "property": "relaxed structure and formation energy", "method": {"name": "r²SCAN", "program": "dft", "known_error": "On alloys and other crystals with few anions or none in our tests, it missed measured formation enthalpies by 0.05 eV per atom and volumes by 1.5% on average. Its competing phases and elements may have used any of our builds. Put on one zero, their energies agreed within 0.13 meV per atom in nine of ten, but about one magnetic run in fifty ended in another state."}, "notes": ["A learned potential took the relaxation's first steps, and DFT finished it. No distortion of lower symmetry was looked for, except any that an order of spins or orbitals brings, so the crystal may be unstable against one.", "The hull is built from a list of measured and predicted phases of these elements, in the same method. Most of those were relaxed by a learned potential and then loosely by DFT, which in a few left the potential's cell as it was.", "In our tests the cohesive energies of 22 transition metals missed by 0.4 eV per atom on average, and a compound carries its elements' errors in proportion.", "The states at the Fermi level are averaged over about 0.1 eV.", "A label such as Si1 counts that element's sites, in the structure's order.", "The formation energy is relative to fcc Rh and diamond Si."], "structure": {"cell": {"a": 11.128, "b": 5.578, "c": 5.582}, "sites": [["Rh", "8d", 0.1207, 0, 0], ["Si", "8e", 0.25, 0.2466, 0.25], ["Si", "8f", 0, 0.1506, 0.3499]], "relaxed_in": "r²SCAN", "before_relaxation": {"source": "a guess, made by putting other elements into another crystal's structure, and relaxing or resizing it with learned potentials", "space_group": "Cmce", "cell": {"a": 11.006, "b": 5.616, "c": 5.613}, "sites": [["Rh", "8d", 0.121, 0, 0], ["Si", "8e", 0.25, 0.2444, 0.25], ["Si", "8f", 0, 0.1486, 0.3515]]}}, "values": {"formation_energy_eV_per_atom": -0.495, "energy_above_hull_meV_per_atom": 80, "cohesive_energy_eV_per_atom": 5.42, "band_gap_eV": 0.0, "states_at_fermi_level_per_eV_per_atom": 0.19, "unenhanced_sommerfeld_coefficient_mJ_per_K2_per_mol_of_atoms": 0.44, "density_g_per_cm3": 6.1, "volume_Å3_per_atom": 14.44, "magnetic_order": "none", "dimensions_of_bonding": 3, "is_polar": false, "nearest_neighbours_Å": {"Si–Si": 2.37, "Rh–Si": 2.43}, "neighbours": {"Rh": "8 Si (2 at 2.43, 2 at 2.45 and 4 at 2.51 Å) and 1 Rh at 2.69 Å", "Si1": "4 Rh (2 at 2.43 and 2 at 2.45 Å) and 6 Si (4 at 2.79 and 2 at 2.89 Å)", "Si2": "3 Si (1 at 2.37 and 2 at 2.89 Å) and 4 Rh at 2.51 Å"}, "lowest_mixture_of_other_formulas": [{"formula": "Rh3Si4", "space_group": "Pnma", "share_of_atoms": 0.778, "formation_energy_eV_per_atom": -0.739, "structure_is_from": "the Materials Project"}, {"formula": "Si", "share_of_atoms": 0.222}], "energy_above_that_mixture_meV_per_atom": 80}, "notes_on_the_results": {"notes": ["Another structure of this formula, one built by analogy with a form of CoSi₂, in space group Fm-3m, lies 1 meV per atom below the crystal, which counts as a tie, and its volume is about 3% larger.", "The relaxed crystal is itself among the listed phases, one built by analogy with a form of RhSn₂.", "No lower state came from starting with parallel spins.", "Its electrons could fill whole bands, but these overlap the next by at least 0.77 eV."]}, "run_times": {"relaxation_and_ground_state": ["The learned potential PET-MAD, first guess at the structure, which DFT may not use (12 atoms): 12 s on 4 vCPUs (AMD EPYC).", "r²SCAN single point, 4 runs (12 atoms): from 13 s (48 k-points, spin-polarised) to 34 s (200 k-points, spin-polarised, light settings) on 4 vCPUs (Intel Xeon), summing to 91 s.", "r²SCAN single point (12 atoms, 560 k-points): 6 s on 16 vCPUs (AMD EPYC).", "r²SCAN relaxation (12 atoms, 256 k-points, 6 steps): 10 s on 16 vCPUs (AMD EPYC).", "r²SCAN single point with band energies, 2 runs (12 atoms, 300 k-points): 10 s (bands at 207 k-points) and 14 s (bands at 697 k-points) on 16 vCPUs (AMD EPYC).", "r²SCAN single point with band energies, 2 runs (12 atoms, 300 k-points): 28 s (bands at 28 k-points) and 54 s (bands at 40 k-points) on 4 vCPUs (Intel Xeon).", "Together these used 23 vCPU-minutes."]}}